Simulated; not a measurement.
{"formula": "Mg2Si", "space_group": "Fm-3m", "property": "point defect", "of": {"defect": "Gd on Mg's site"}, "method": {"name": "r²SCAN supercell at one k-point, searched from several starting structures in PBEsol, corrected for its size, and set against HSE06's band edges, with the energies of the states that are stable or nearly so from a larger supercell of 108 atoms, with the 4f electrons of Gd held in the core, as many as Gd³⁺ has, but put in the valence for a final correction to the energy", "program": "VASP 6.6.1, with our DFT code for the band edges and the permittivity, and pydefect 0.10.1 for the correction", "known_error": "This sort of defect wasn't checked systematically, but donors' levels deeper than 0.1 eV were 0.4 eV from measured ones on average, and anion vacancies' 0.6 eV; any level at which the 4f shell of Gd gains or loses an electron is missing, and so is any charge that needs one; formation energies were 0.5 eV off for Schottky and Frenkel pairs, nearly all in halides, and a like calculation of neutral oxygen vacancies was 0.8 eV off; those tests had no larger supercell. The correction for Gd's 4f electrons hasn't been checked against measurement."}, "notes": ["Aligned by the mean electrostatic potential, HSE06's valence-band top lies 0.18 eV below r²SCAN's, and its conduction-band bottom 0.06 eV below r²SCAN's, whose gap is 0.45 eV with the supercell's settings. Unless it is said below, a deep level stays put while those edges move, so its depth changes by that edge's shift.", "Only the nearest neighbours are listed, so longer bonds may be left out."], "caution": "The crystal's structure or ground state is in some doubt; see the notes after the results.", "structure": {"cell": {"a": 6.338}, "sites": [["Mg", "8c", 0.25, 0.25, 0.25], ["Si", "4a", 0, 0, 0]], "relaxed_in": "r²SCAN", "starting_structure": "a measured one from the Crystallography Open Database"}, "values": {"host_band_gap_eV": 0.56, "stable_charges": [1, 0], "further_charges_may_be_stable": true, "transition_levels": [{"charges": "+1/0", "above_valence_band_eV": 0.55, "below_conduction_band_eV": 0.01, "kind": "shallow donor"}], "formation_energy_with_fermi_level_at_valence_band_top_eV": {"+1": 0.62, "0": 1.17}, "formation_energy_with_fermi_level_in_mid_gap_eV": 0.9, "growth_for_these_energies": {"favours_the_defect": "most", "chemical_potentials_from_elements_at_0_K_eV": {"Gd": -1.23, "Mg": 0.0}, "in_equilibrium_with": ["elemental Mg", "solid Gd₂MgSi₂ from the Materials Project"]}}, "ground_state": {"method": "r²SCAN", "program": "our DFT code", "energy_above_hull_meV_per_atom": 0, "magnetic_order": "none"}, "notes_on_the_results": {"notes": ["Charges from +1 to −3 were calculated, in a supercell of 48 atoms whose images lie 11.0 Å apart. There, at one mean-value k-point, away from Γ, VASP relaxed 18 defect structures with PBEsol, and then, with r²SCAN, the best at each charge that the defect held. A relaxation stops, often at its first step in the second functional, once it is predicted to gain under 4 meV more in the first or 8 meV in the second, and that gain is counted. One that runs out of steps may have up to 50 meV left. The size correction (after Kumagai and Oba) uses a static permittivity of 19.7.", "With r²SCAN, VASP also relaxed the states that are stable or nearly so in a larger supercell, of 108 atoms whose images lie 14.2 Å apart, and corrected them likewise. That changed their energies by −0.07 eV at +1 and +0.03 eV at 0. The results include those changes, while the structures and any other state's energy are the first cell's. Counting from the valence-band top, the first cell alone gave (+1/0) at 0.55 eV.", "The level (+1/0) is shallow: no deeper state of its electron was found by a search that began in PBEsol, and a hydrogen-like model with a calculated band mass of 0.28 free-electron masses binds it by under 0.01 eV.", "At a charge of +1, it has 4 Si at 2.79 Å and 6 Mg at 3.25 Å, where Mg had 4 Si at 2.74 Å and 6 Mg at 3.17 Å.", "The 4f electrons of Gd are held in the core, so any band edge, level or trapping that they would bring is left out. But the competing phases have those electrons in the valence. So VASP repeated the finished first supercell that way at charges of +1 and 0, with the atoms held and seven more unpaired electrons, and likewise the ferromagnetic metal. That moved the formation energy by +0.19 eV at +1 and +0.14 eV at 0, which the energies and levels here include. The change at +1 is taken to hold at a charge of 0 too, where Gd's own state is much the same. The change wasn't calculated at charges of −1, −2 and −3, where Gd's share of the defect's electrons, or of their spin, may differ. An energy or a crossing that is quoted there borrows another charge's change. That matters most where Gd has an unpaired electron, which may gain a few tenths of an eV by aligning with the 4f spin. Each charge's spin and structure were chosen with the 4f electrons still in the core. At a charge of −1 each of the search's usual starting structures that settled in PBEsol left the extra electrons in its conduction band, which lies too low, or just below it, in an orbital that reaches far from the defect. In the perfect supercell, the best of nine other k-points puts the lowest empty level 0.69 eV higher than the usual one does. So four distorted starting structures were relaxed again at that k-point, whose total energies can't be set against the usual one's. None gave a settled structure with those electrons localised below the usual k-point's conduction band. A DX centre isn't ruled out.", "With the Fermi level at the valence-band top, the formation energy is roughly 2.10 eV at a charge of −1, roughly 3.12 eV at −2 and roughly 4.42 eV at −3. By these runs those charges are never stable, and in a larger cell the defect may not keep them.", "The remaining notes are on the crystal's structure and ground state.", "In r²SCAN, a gap as narrow as this crystal's is often half the real one, or less."]}, "run_times": {"this_property": ["Our DFT code, r²SCAN single point (3 atoms, 5×5×5 k-mesh): 4 s on 4 vCPUs (AMD EPYC).", "Our DFT code, HSE06 single point with band energies (3 atoms, 6×6×6 k-mesh, bands at 1 k-point): 7 s on 16 vCPUs (AMD EPYC).", "Our DFT code, r²SCAN single point with band energies (3 atoms, 7×7×7 k-mesh, bands at 4 k-points): 4 s on 4 vCPUs (AMD EPYC).", "Our DFT code, r²SCAN DFPT Γ-point phonons, permittivity and Born charges with their ground state (3 atoms, 6×6×6 k-mesh, 9×9×9 k-mesh for the density and further k-points of its own for the field's response): 16 s on 4 vCPUs (AMD EPYC).", "pydefect, finite-size charge corrections, 22 runs: 2 to 3 s each on 4 vCPUs (AMD EPYC), summing to 54 s.", "Its runs, timed or not, include those on the perfect crystal, and any on an element, but not those behind its hull of competing phases."]}}